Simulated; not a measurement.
{"formula": "InTaSe4", "space_group": "C2/m", "property": "plasma frequency and Fermi velocity", "method": {"name": "r²SCAN+rVV10", "program": "The DFT code and BoltzTraP2 26.3.1", "known_error": "In our tests on 28 metals, its plasma frequencies missed the measured ones by 13% in the median and were mostly too high, most of all in the magnets Fe and FeSn, at 1.7 and 2.6 times the measured."}, "notes": ["BoltzTraP2 interpolated the bands from 8354 irreducible k-points. The sums over the Fermi surface are at 300 K, without spin–orbit coupling. The plasma frequency is Drude's, unscreened. All electrons are taken to have one mean free path λ, which isn't calculated. Correlations that make electrons heavier are left out."], "caution": "Some of these results are doubtful; see the notes after them.", "structure": {"cell": {"a": 13.752, "b": 3.683, "c": 6.731, "beta": 118.26}, "sites": [["In", "2a", 0, 0, 0], ["Ta", "2d", 0, 0.5, 0.5], ["Se", "4i", 0.129, 0, 0.4858], ["Se", "4i", 0.3765, 0, 0.0627]], "relaxed_in": "r²SCAN+rVV10", "starting_structure": "a calculated one from the Alexandria database"}, "values": {"plasma_frequency_eV": 0.45, "rms_fermi_velocity_1e5_m_per_s": 2.82, "resistivity_times_mean_free_path_1e-16_ohm_m2": 761, "lowest_plasma_frequency_eV": 0.17, "highest_plasma_frequency_eV": 0.71, "resistivity_times_mean_free_path_along_best_axis_1e-16_ohm_m2": 326, "resistivity_times_mean_free_path_along_worst_axis_1e-16_ohm_m2": null}, "ground_state": {"method": "r²SCAN+rVV10", "program": "dft", "energy_above_hull_meV_per_atom": 74, "magnetic_order": "none"}, "notes_on_the_results": {"notes": ["The plasma frequency is 0.71 eV along b, 0.25 at 4° from a and 0.17 at 4° from the normal to the ab plane, with a root mean square of 0.45. On their own k-mesh, these sums have 0.024 states per eV and atom at the Fermi level.", "The resistivity times λ is 326 × 10⁻¹⁶ Ω m² along b, 1700 at 6° from a and 3600 at 6° from the normal to the ab plane, with a harmonic mean of 761. A product of over 999 isn't given as a value, since it is only rough, and the k-mesh's noise can make it far too low.", "A plasma frequency under 0.2 eV may be mostly the k-mesh's noise.", "In this method it has few carriers, whose number rests on a slight overlap of the bands, so these figures are only rough.", "The remaining notes are on the crystal's structure and ground state.", "The ground state's bands, in r²SCAN+rVV10, touch or overlap only slightly, and that functional can close a real gap."]}, "run_times": {"this_property": ["r²SCAN+rVV10 single point with band energies, 13 runs (6 atoms, 288 k-points): from 7 s (bands at 146 k-points) to 29 s (bands at 2,089 k-points) on 16 vCPUs, summing to 3.2 min.", "BoltzTraP2, band interpolation and Boltzmann transport, 4 runs (6 atoms, 4 bands): from 4 s (146 irreducible k-points) to 63 s (3,162 irreducible k-points) on 4 vCPUs (AMD EPYC), summing to 78 s.", "BoltzTraP2, band interpolation and Boltzmann transport (6 atoms, 4 bands, 8,354 irreducible k-points): 2.9 min on 32 vCPUs (Intel Xeon).", "Together these used 2.5 vCPU-hours."]}}